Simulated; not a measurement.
{"formula": "SnO2", "space_group": "P4_2/mnm", "property": "the gap's shift by zero-point motion and by warming, and its slope", "method": {"name": "the gap with temperature, starting from the crystal as relaxed in r²SCAN", "program": "VASP 6.6.1; our DFT code; the learned potential PET-OMAD; the learned potential PET-MAD", "settings": {"functional": "r2SCAN"}, "run_in": "r²SCAN", "by_quantity": ["band gap: r²SCAN's gap plus its shift to 300 K, by r²SCAN's harmonic phonons, and in part a learned potential's expansion of a structure that it relaxed and DFT didn't", "slope of the gap with temperature, zero-point shift of the gap: r²SCAN's harmonic phonons, and in part a learned potential's expansion of a structure that it relaxed and DFT didn't"], "in_general": "Second-order perturbation theory (Allen, Heine and Cardona, non-adiabatic) shifts the ground state's band edges by PBEsol's or r²SCAN's harmonic phonons, corrected for long polar waves. Thermal expansion comes from a learned potential, which relaxes the crystal itself, and its effect from the ground state's method. Anharmonicity, spin–orbit coupling and excitons are omitted. PBE's zero-point shifts mostly lie within 25% of measured ones (Miglio and others, 2020), and slopes are usually too gentle. A run that names no functional takes r²SCAN where the tool allows that for the crystal, and otherwise PBEsol. In our tests on 15 crystals, r²SCAN's zero-point shifts were 40% over measured ones at the median. PBEsol's shifts are ABINIT's or Quantum ESPRESSO 7.5's, with our own pseudopotentials. r²SCAN's are VASP's, from displaced supercells. Our scripts join the sums and work out α, the expansion, supercells' force constants and, outside ABINIT, the longest waves."}, "caution": "Some of these results are doubtful; see the notes after them.", "values": {"zero-point_shift_of_the_gap_with_r²SCAN's_phonons_in_meV": -379, "shift_of_the_gap_at_300_K_from_the_static_crystal's_with_r²SCAN's_phonons_in_meV": -458, "change_of_the_gap_with_temperature_near_300_K_with_r²SCAN's_phonons_in_meV/K": -0.536, "change_of_the_gap_with_temperature_near_300_K_at_a_fixed_lattice_with_r²SCAN's_phonons_in_meV/K": -0.399, "zero-point_shift_of_the_gap_at_a_fixed_lattice_with_r²SCAN's_phonons_in_meV": -304, "shift_of_the_gap_at_300_K_at_a_fixed_lattice_with_r²SCAN's_phonons_in_meV": -365, "band_gap_at_300_K_with_r²SCAN's_phonons_in_eV": 1.31, "Fröhlich_coupling_α_of_the_more_strongly_coupled_carrier_with_r²SCAN's_phonons": 2.6}, "structure": {"cell": {"a": 4.76, "c": 3.201}, "sites": [["Sn", "2a", 0, 0, 0], ["O", "4f", 0.3059, 0.3059, 0]], "relaxed_in": "r²SCAN", "starting_structure": "a measured one from the Crystallography Open Database"}, "notes_on_the_results": {"notes": ["The gap with temperature, by the non-adiabatic theory of Allen, Heine and Cardona in VASP, with r²SCAN's electrons and harmonic phonons in the ground state's own cell. Between the ground state's band edges this calculation has a gap of 1.79 eV.", "At a fixed lattice, zero-point motion moves the valence edge (at Γ) by +202 meV and the conduction edge (at Γ) by −102, and so the gap by −304. At 300 K these are +241, −124 and −365 meV.", "For comparison, the long-range field of polar phonons alone would bind a hole by 188 meV (α = 2.6, with ⟨√m⟩² = 1.5 electron masses), and an electron by 72 meV (α = 1, with ⟨√m⟩² = 0.22 electron masses). That is Fröhlich's αħω, with ε∞ = 4.1, ε₀ = 11.0 and a mean polar phonon of 71 meV. The Born charges and ε∞ are by perturbation theory in our DFT code, with r²SCAN.", "The phonons' mean energy is 48 meV. The atoms' root mean square displacements along one axis at 0 and 300 K are, in pm: O 5.3 and 7.4; Sn 2.9 and 5.4.", "The thermal expansion is by the quasi-harmonic approximation to first order, in the learned potential PET-OMAD, on a structure that the potential relaxed and DFT didn't. Put on the ground state's own cell, it changes the volume by +0.67% at 0 K and +0.85% at 300 K, by which temperature it has changed a by +0.33% and c by +0.20%. In r²SCAN that moves the gap by −75 and −93 meV, with a slope of −0.137 meV/K near 300 K. A second learned potential, PET-MAD, gives its own expansion, likewise of a structure that it relaxed, by which the gap in r²SCAN moves by −72 and −90 meV, with a slope of −0.130 meV/K. Such potentials' expansions are typically 10 to 20% off measurement, and they often err on which axis expands more.", "In all, the gap lies −379 meV from the static crystal's at 0 K, and −458 meV at 300 K. Near 300 K it changes by −0.536 meV/K: −0.399 by vibrations and −0.137 by expansion. With r²SCAN's static gap of 1.77 eV, that leaves 1.31 eV at 300 K.", "The phonons were calculated in one supercell, of 72 atoms and with one wave vector for its electrons, and interpolated to a mesh of 20×20×30, with a correction for longer polar waves. Halving that mesh moves the shifts at 0 and 300 K by 13 and 12 meV, and the slope by 0.01 meV/K. The sum's broadening, of 20 meV, makes the polar phonons' part of the slope a tenth or two too steep."], "on_the_method": {"caveats": ["A second learned potential, PET-MAD, gives its own expansion, likewise of a structure that it relaxed, by which the gap in r²SCAN moves by −72 and −90 meV, with a slope of −0.130 meV/K. Such potentials' expansions are typically 10 to 20% off measurement, and they often err on which axis expands more."]}}, "run_times": {"this_calculation": ["Our DFT code, r²SCAN single point, 8 runs (6 atoms): from 2 s (192 k-points) to 13 s (504 k-points) on 4 vCPUs (Intel Xeon), summing to 50 s.", "Our DFT code, r²SCAN DFPT permittivity and Born charges with their ground state (6 atoms, 192 k-points, 768-point k-mesh for the field's response in a reduced basis): 2.8 min on 4 vCPUs (Intel Xeon).", "The learned potential PET-OMAD, relaxation, and quasi-harmonic phonons in supercells (6-atom unit cell): 66 s on 4 vCPUs (AMD EPYC).", "Our DFT code, r²SCAN single point with band energies, 7 runs (6 atoms, 175 k-points, bands at 54 k-points): 2 to 10 s each on 4 vCPUs (Intel Xeon), summing to 28 s.", "The learned potential PET-MAD, relaxation, and quasi-harmonic phonons in supercells (6-atom unit cell): 90 s on 4 vCPUs (AMD EPYC)."]}}